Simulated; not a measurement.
{"formula": "YbTa2B6", "space_group": "P6/mmm", "property": "plasma frequency and Fermi velocity", "method": {"name": "r²SCAN", "program": "The DFT code and BoltzTraP2 26.3.1", "known_error": "In our tests on 28 metals, its plasma frequencies missed the measured ones by 13% in the median and were mostly too high, most of all in the magnets Fe and FeSn, at 1.7 and 2.6 times the measured."}, "notes": ["BoltzTraP2 interpolated the bands from 9030 irreducible k-points. The sums over the Fermi surface are at 300 K, without spin–orbit coupling. The plasma frequency is Drude's, unscreened. All electrons are taken to have one mean free path λ, which isn't calculated. Correlations that make electrons heavier are left out.", "The remaining notes are on the crystal's structure and ground state.", "r²SCAN binds trivalent Yb too weakly, by about 0.6 eV for each Yb atom beyond its usual error, and divalent YbCl₂ by 0.4, in our tests against measurement. It also puts Yb's filled 4f levels too high, which narrows the gap of a compound of divalent Yb or closes it."], "caution": "The crystal's structure or ground state is in some doubt; see the notes after the results.", "structure": {"cell": {"a": 3.109, "c": 10.451}, "sites": [["Yb", "1a", 0, 0, 0], ["Ta", "2e", 0, 0, 0.3451], ["B", "2d", "1/3", "2/3", 0.5], ["B", "4h", "1/3", "2/3", 0.1836]], "relaxed_in": "r²SCAN", "starting_structure": "a guess, made by putting other elements into another crystal's structure, and relaxing or resizing it with learned potentials"}, "values": {"plasma_frequency_eV": 2.98, "rms_fermi_velocity_1e5_m_per_s": 3.49, "resistivity_times_mean_free_path_1e-16_ohm_m2": 22.7, "lowest_plasma_frequency_eV": 2.45, "highest_plasma_frequency_eV": 3.21, "resistivity_times_mean_free_path_along_best_axis_1e-16_ohm_m2": 20.3, "resistivity_times_mean_free_path_along_worst_axis_1e-16_ohm_m2": 30.1}, "ground_state": {"method": "r²SCAN", "program": "dft", "energy_above_hull_meV_per_atom": 0, "magnetic_order": "none"}, "notes_on_the_results": {"notes": ["The plasma frequency is 3.21 eV in the ab plane and 2.45 along c, with a root mean square of 2.98. On their own k-mesh, these sums have 0.27 states per eV and atom at the Fermi level.", "The resistivity times λ is 20.3 × 10⁻¹⁶ Ω m² in the ab plane and 30.1 along c, with a harmonic mean of 22.7.", "The remaining notes are on the crystal's structure and ground state.", "Spin–orbit coupling takes the ground state's density of states at the Fermi level from 0.28 to 0.67 per eV per atom. So large a change may come from a sharp peak, and is then unreliable."]}, "run_times": {"this_property": ["r²SCAN single point with band energies, 2 runs (9 atoms, 676 k-points): 12 s (bands at 81 k-points) and 14 s (bands at 192 k-points) on 4 vCPUs (Intel Xeon).", "r²SCAN single point with band energies, 14 runs (9 atoms, 676 k-points): from 8 s to 17 s (both of those: bands at 320 k-points) on 16 vCPUs (Intel Xeon), summing to 2.7 min.", "BoltzTraP2, band interpolation and Boltzmann transport, 4 runs (9 atoms, 9 bands): from 12 s (81 irreducible k-points) to 22 s (1,183 irreducible k-points) on 4 vCPUs (AMD EPYC), summing to 66 s.", "BoltzTraP2, band interpolation and Boltzmann transport, 2 runs (9 atoms, 9 bands): 75 s (3,310 irreducible k-points) and 8.2 min (9,030 irreducible k-points) on 32 vCPUs (Intel Xeon).", "Together these used 5.9 vCPU-hours."]}}